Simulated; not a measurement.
{"formula": "Sr8Pt2Au", "space_group": "C2/m", "property": "Bader charges", "method": {"name": "r²SCAN, with Bader's analysis of the density", "program": "our DFT code", "known_error": "In our tests on over 100 crystals, our DFT code's and VASP's mean charges of an element differed by 0.01 e in the median, and by about 0.3 e at most, in perchlorates, where our DFT code's match a calculation with all the electrons."}, "notes": ["Sites are numbered by element in the order of the structure's list, and are given only where an element's atoms differ by 0.05 e or more.", "A Bader charge is not an oxidation state: in a salt it's usually smaller, and in an alloy it also counts how the atoms share the space.", "Our own script averages the atoms' charges, and gives any maximum of the density on a bond between two like atoms of a non-metal or metalloid to those atoms.", "Electrons between the atoms, as in an electride, count as an atom's unless the density has a maximum there.", "The values leave out spin–orbit coupling."], "structure": {"cell": {"a": 13.238, "b": 9.5, "c": 7.491, "beta": 107.1}, "sites": [["Sr", "4i", 0.1414, 0, 0.7454], ["Sr", "4i", 0.4256, 0, 0.2453], ["Sr", "8j", 0.1504, 0.209, 0.2678], ["Pt", "4i", 0.3098, 0, 0.5421], ["Au", "2a", 0, 0, 0]], "relaxed_in": "r²SCAN", "starting_structure": "a calculated one from the Alexandria database"}, "values": {"mean_charges_e": {"Sr": 0.97, "Pt": -2.66, "Au": -2.41}, "charges_of_unlike_sites_e": {"Sr1": 0.77, "Sr2": 0.94, "Sr3": 1.08}, "mean_basin_volumes_Å3": {"Sr": 33.5, "Pt": 59.4, "Au": 63.2}}, "ground_state": {"method": "r²SCAN", "program": "our DFT code", "energy_above_hull_meV_per_atom": 34, "magnetic_order": "none"}, "run_times": {"this_property": ["Our DFT code, r²SCAN single point with Bader charges (11 atoms, 196 k-points): 16 s on 16 vCPUs (AMD EPYC)."]}}